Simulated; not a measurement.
{"formula": "SrLaAgSe2S", "space_group": "Cmcm", "property": "band gap under pressure", "method": {"name": "r²SCAN+rVV10, from cells of slightly less and more volume with the shape and atoms relaxed, at 0 K", "program": "dft", "known_error": "In our tests of r²SCAN on nine mostly stiff crystals without moments, the gap's dE/d ln V was on average 1.0 eV from the measured one and its dE/dP 7 meV per GPa, though a soft crystal's error per GPa can be many times that."}, "notes": ["The remaining notes are on the crystal's structure and ground state.", "r²SCAN+rVV10 puts Cu's and Ag's filled d levels too high, so such a compound's gap is typically 0.6 to 1.1 eV too narrow, and can close."], "caution": "Some of these results are doubtful; see the notes after them.", "values": {"gap_slope_with_pressure_meV_per_GPa": -33.5, "gap_slope_with_log_volume_eV": 1.72, "least_direct_gap_slope_with_log_volume_eV": 0.98, "hydrostatic_bulk_modulus_GPa": 51.3}, "structure": {"cell": {"a": 4.251, "b": 13.63, "c": 10.77}, "sites": [["Ag", "4c", 0, 0.4772, 0.25], ["Sr", "4c", 0, 0.7426, 0.25], ["La", "4a", 0, 0, 0], ["Se", "8f", 0, 0.352, 0.065], ["S", "4c", 0, 0.0852, 0.25]], "relaxed_in": "r²SCAN+rVV10", "starting_structure": "a calculated one from the Open Quantum Materials Database"}, "ground_state": {"method": "r²SCAN+rVV10", "program": "dft", "energy_above_hull_meV_per_atom": 26, "band_gap_eV": 1.92, "magnetic_order": "none"}, "notes_on_the_results": {"notes": ["With 2% less and more volume (steps of 0.02 in ln V), and the shape and atoms relaxed, the pressure changes by +1.07 and −0.98 GPa, which is a bulk modulus of 51.3 GPa. Each 1% of volume changes a by 0.26%, b by 0.39% and c by 0.35%.", "The r²SCAN+rVV10 gap changes by −36 meV when squeezed and by +33 meV when stretched, so dE/d ln V is 1.72 eV and dE/dP is −33.5 meV per GPa.", "The least direct gap changes by −21 meV when squeezed and by +18 meV when stretched, so its dE/d ln V is 0.98 eV and its dE/dP is −19.1 meV per GPa.", "A slope of under 1 eV in the volume is within the method's error, so even its sign is unsure."]}, "run_times": {"this_property": ["r²SCAN+rVV10 relaxation in a fixed cell, 6 runs (12 atoms, 144 k-points): from 11 s (1 step) to 32 s (4 steps) on 16 vCPUs (AMD EPYC), summing to 2.0 min.", "r²SCAN+rVV10 single point with band energies, 3 runs (12 atoms, 48 k-points): from 9 s (bands at 32 k-points) to 11 s (bands at 55 k-points) on 16 vCPUs (AMD EPYC), summing to 30 s.", "Together these used 39 vCPU-minutes."]}}